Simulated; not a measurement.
{"film": "amorphous In–Zn oxide (In:Zn = 1:1)", "defect": "a doubly ionised oxygen vacancy", "series": "Oxygen vacancies in whole cells of amorphous In–Ga–Zn oxides, from film to film", "method": "Plane-wave PAW DFT in our DFT code, at the one k-point (¼, ¼, ¼) and at the film's own fixed lattice. r²SCAN found the structures, with the middle of a smooth cutoff at 330 eV in the searches and then at 540 eV. HSE06, DD-PBE0 and HISS are single points at those structures, at 510 eV. DD-PBE0 has 1/ε∞ = 0.248 of exact exchange, by the film's calculated ε∞, and HISS is a double range-separated hybrid. An even number of electrons was relaxed without spin, and then tested for a lower magnetic state in r²SCAN, but not in the hybrids. \"HSE06, relaxed\" has each structure converged again in HSE06. The search alone was at the k-point (½, ½, ½). A site is named by the metals about its O in the perfect film. A vacancy's site is the O's place that is left over when all O are matched to those by the least movement. The vacancy was relaxed at every O, and again with each near O halfway into it. Further starts came from a learned potential, which relaxed nine hard shakes at every O, and annealed the 16 lowest sites for 16 ps at up to 900 K. The neutral vacancy was relaxed at every O and about the lowest ionised forms, with metals drawn together, but had no anneal of its own, which may raise the level. A neutral form counts only if it keeps its electrons, though one that gives them to the conduction band may lie lower. A minimum or a hop wasn't kept if its atoms that move over 0.5 Å (16 or more, for a neutral form) form a chain across the cell, and so join their own images. A glass can relax for good when it's disturbed. So at low or limiting minima the defect was undone and the film relaxed, and any gain of over 0.05 eV was added back there, and at each minimum that is nearer to that film than to the first. That test can miss a gain, so a low site may still owe some of its depth to one. It can also find a gain that a form hadn't taken, which puts that form too high. A vacancy's O was put back in its own place and in other holes, 24 of them for the lowest sites. A minimum's chain across the cell was counted from the first film. But once the search had ended, up to two refused minima of charge +2 were tested further, if they lay over 0.05 eV under the lowest and had no chain as counted from a film that had relaxed for good. Each was kept if it stayed that low after more tests for a gain, and also after allowing for its change against plain vacancies in a cell four times as large. A gain that those tests found was also added back at any kept minimum that is nearer to its film than to every earlier one. The table's energies are r²SCAN single points at 540 eV on the search's structures. An O's lowest minimum may also be one that the search for hops came upon, and the low sites were searched hardest. The cell's lowest were relaxed again at 540 eV. A linear fit of ours, of the hybrids' energies to interatomic distances, then picked any further minima of charge +2 that a hybrid might put under the lowest, and up to three of those were converged too. One was passed over if it lay in another relaxed film, or if its own or a neighbour's undoing showed a gain in r²SCAN, or by that fit one of over half its depth in a hybrid. No value is the fit's. A formation energy has the Fermi level at the same method's conduction edge, with the atoms at rest, counts O from ½O₂ and H from ½H₂, and has Kumagai and Oba's correction for a charge's images, as the mean over the cell's converged structures at that charge. The level is the Fermi level at which the lowest forms that were found at the two charges tie, wherever they lie in the cell. It's counted from that edge, so one in the gap is negative. Lengths, charges and harmonic wavenumbers are r²SCAN's. In, Ga and Zn count as bonded to O within 2.65, 2.35 and 2.5 Å, and to H within 2.45, 2.2 and 2.25. A bond to O is broken or made if it passes that by 0.15 Å on both sides.", "film's_making": "The film is modelled by 7 cubic, periodic and stoichiometric cells of 162 atoms, with no surface and no hydrogen of their own. A learned potential cooled each from a melt, at 10 K/ps from 1,900 to 700 K, at no pressure. 5 more of this film's cells were dropped for beginning to crystallise. r²SCAN relaxed the cells to zero pressure, though a cube keeps a shear stress of about 1 GPa, and aged them: it put a vacancy (neutral, and +2) or a proton at each O, or a hydride beside each metal atom, relaxed, undid that and relaxed again, and kept any form that was over 0.04 eV lower with no O–O or metal–metal bond. A wider search can still find lower ones. A sputtered or ALD film isn't made so, and its structure may differ.", "known_errors": "In six cells of different compositions, r²SCAN's search for the ionised vacancy went on with more starts at every O, about 65% more hops and a longer anneal at 1,000 K, which lowered the lowest site in two, by 0.05 and 0.15 eV (2 and 10% of the long-range barrier). None of those cells was of lowered density. A minimum that is nearer to several relaxed films than to the first takes the greatest of their gains, which may be too much. At the search's own sites every method takes r²SCAN's gain, which the lowest has in about a third of the cells. Some of a site's depth in a hybrid may be a gain of the film's that r²SCAN lacks. The remaining tests were of defects at single sites in such films. Forms in five compositions were relaxed again in cells eight times as large, in r²SCAN at the lower cutoff and with no new search. Some bare vacancies then gave their electrons to the band, and fell by 0.4 to 1.5 eV (30% of r²SCAN's gap or more), so the small cell can hold forms that a film wouldn't. They were all three neutral ones whose filled level lay within 0.3 eV of the conduction edge, three of 13 from there to 0.7, and seven of nine at +1 within 0.6, but none of 13 deeper forms. With electrons kept at the defect, 39 levels moved by 0.05 eV (root mean square; 4% of that gap), and 81 formation energies by 0.06, but 20 others, in which more than five atoms move over 0.5 Å, by 0.18 (15%). At the same structures, 16 r²SCAN levels differed in VASP by 0.04 eV, and 40 formation energies by 0.07 (root mean squares; 3 and 5% of the gap). From each method's conduction edge, 29 levels lay on average 0.57 eV higher in r²SCAN than in the RPA with G₀W₀'s edge, and 0.40 higher in HSE06 (19 and 14% of G₀W₀'s gap). DD-PBE0's and HISS's differed from the RPA's by 2 and 5% of it (root mean squares), though their gaps are 17% wider.", "lab_check": "We found no measured thermodynamic level or formation energy of this defect in an amorphous film, so those and their trends with composition are unchecked. In crystalline ZnO, each method makes the vacancy deep, with no stable +1 charge, as is observed. Its filled level's depth there was 32% (1.0 eV) less than its absorption peak's energy in HSE06, which misses our bar of 0.8 eV, and 9 to 11% less in DD-PBE0 and HISS. With no bar set, 53 neutral vacancies' filled levels in amorphous InGaZnO₄ were compared with the mean optical depths of states in two sorts of transistor, which were put down to vacancies only by comparison with DFT. On average HSE06's were 17 and 31% too shallow, DD-PBE0's 36 and 13% too deep, and HISS's within 15%. HSE06's gap of amorphous InGaZnO₄ is 21% under measured ones, and DD-PBE0's and HISS's are 8 to 9% over.", "cell": {"name": "cell 5", "atoms": "In36 Zn36 O90", "side_Å": 12.79, "film's_density_g/cm³": 6.32, "defects_per_cm³": "5e+20"}, "table_in_r²SCAN": {"columns": "the O that was taken out and its metals; after a plain relaxation, the O whose place is vacant, the furthest move of an atom in Å and the energy; and the energy of the lowest minimum that was found with the first O's place vacant. Energies are in eV, over the table's lowest.", "rows": ["72 In2Zn2 72 0.4 2.22 2.22", "73 In3Zn 73 0.8 1.67 1.67", "74 In3Zn 74 0.5 1.34 1.34", "75 InZn3 75 0.8 2.05 1.95", "76 In2Zn2 76 0.8 1.75 1.75", "77 InZn3 77 0.8 2.42 2.42", "78 In4 78 1.1 0.86 0.83", "79 In2Zn2 79 0.7 1.20 1.19", "80 InZn3 80 0.5 1.68 1.68", "81 In3Zn 81 0.9 1.83 1.83", "82 In2Zn2 82 0.4 2.24 2.22", "83 In4 83 0.9 1.00 0.51", "84 In4 84 0.6 1.58 1.44", "85 In2Zn3 85 0.8 0.96 0.96", "86 In2Zn 86 1.1 1.17 1.17", "87 In2Zn2 87 1.1 1.92 1.92", "88 In3Zn 88 0.5 1.73 1.73", "89 In2Zn2 89 1.3 0.80 0.80", "90 In2Zn2 90 0.9 0.69 0.34", "91 In4 91 0.7 1.22 1.18", "92 In3Zn 92 1.1 0.59 0.09", "93 In3Zn 93 0.8 1.00 0.77", "94 In2Zn2 94 1.1 0.85 0.77", "95 InZn2 130 1.6 0.89 1.24", "96 In3Zn 96 1.1 1.61 1.48", "97 In2Zn2 97 1.0 0.69 0.64", "98 In3Zn 98 0.7 1.46 1.39", "99 InZn3 99 0.6 1.55 1.48", "100 InZn2 100 0.8 1.95 1.51", "101 In3Zn 117 2.0 0.31 none", "102 Zn4 102 1.2 0.99 0.35", "103 In2Zn2 103 1.5 0.67 0.56", "104 InZn3 104 0.6 1.86 1.72", "105 InZn2 105 1.1 0.89 0.83", "106 In3Zn 106 0.7 0.93 0.80", "107 In2Zn2 107 0.9 1.23 1.23", "108 In2Zn2 108 1.3 1.28 1.28", "109 In2Zn2 132 3.1 0.44 none", "110 In2Zn2 110 0.8 1.63 1.49", "111 In3Zn 111 0.8 0.63 0.53", "112 Zn4 112 0.7 0.79 0.79", "113 In2Zn 113 1.0 0.75 0.56", "114 In3Zn 114 0.6 1.48 1.48", "115 In2Zn2 115 1.0 1.45 1.18", "116 InZn3 116 0.5 0.65 0.05", "117 In3 117 1.0 0.26 0.00", "118 In3Zn 118 0.7 1.84 1.84", "119 In2Zn2 83 1.6 1.15 1.12", "120 In2Zn2 120 0.9 1.81 1.59", "121 In2Zn2 121 0.6 1.94 1.92", "122 In4 122 1.0 1.07 0.92", "123 In3Zn 123 0.8 1.86 1.45", "124 InZn3 124 0.9 0.96 0.88", "125 In3 125 1.0 2.19 2.03", "126 In4 126 0.6 2.20 2.20", "127 InZn2 127 1.0 1.26 1.01", "128 In2Zn 128 0.6 1.26 1.10", "129 InZn2 129 1.7 1.64 1.64", "130 In2Zn2 130 0.9 1.03 0.80", "131 In3Zn 131 0.7 1.89 1.68", "132 In2Zn 132 0.7 0.44 0.44", "133 In3 133 1.5 1.44 1.24", "134 In2Zn2 134 1.2 1.44 1.43", "135 In4 135 1.3 0.81 0.36", "136 In2Zn2 136 0.6 1.11 1.11", "137 Zn3 137 0.7 1.30 1.30", "138 In3Zn 138 0.7 1.82 1.82", "139 In2Zn2 139 0.8 2.09 2.09", "140 In2Zn2 140 0.6 1.46 1.40", "141 In3Zn 141 1.4 0.99 0.97", "143 In2Zn 143 1.2 1.18 0.94", "144 In3Zn 144 1.1 0.88 0.85", "145 In3 145 1.4 1.32 1.32", "146 InZn4 146 0.8 1.24 1.21", "147 Zn4 147 1.4 1.01 1.01", "148 In4 148 0.5 2.13 2.07", "149 In3Zn 149 0.7 1.08 0.88", "150 InZn3 150 1.5 1.09 1.09", "151 In4 151 1.0 0.59 0.50", "152 InZn2 152 0.9 1.05 0.46", "153 InZn3 153 0.5 1.19 1.19", "154 In2Zn2 154 0.4 1.83 1.63", "155 InZn3 155 0.8 0.96 0.80", "156 In3Zn 156 1.2 2.11 2.06", "157 In2Zn2 157 0.9 1.27 1.25", "158 InZn3 158 1.0 1.28 1.28", "159 In2Zn3 159 0.4 1.87 1.87", "160 In2Zn2 160 0.9 1.36 0.90", "161 In4 161 0.9 2.13 2.13"], "after_a_plain_relaxation": {"mean_eV": 1.32, "standard_deviation_eV": 0.51, "mean_by_metals_eV": {"Zn4": "0.93 at 3 sites", "In2Zn": "0.96 at 5 sites", "InZn2": "1.28 at 6 sites", "In3": "1.30 at 4 sites", "In3Zn": "1.35 at 20 sites", "In4": "1.36 at 10 sites", "In2Zn2": "1.37 at 26 sites", "InZn3": "1.43 at 11 sites"}}}, "O_whose_plain_relaxation_failed_or_spanned_the_cell": {"In2Zn2": 1}, "cell's_gap_eV": {"r²SCAN": 0.99, "HSE06": 2.07, "DD-PBE0": 2.74, "HISS": 2.95, "HSE06, relaxed": 2.12}, "lowest_at_charge_+2": [{"site": "O 117 (In3)", "its_metals_in_the_perfect_film_(and_how_many_O_each_has)": "In at 2.09 Å (6 O), In at 2.09 Å (5 O), In at 2.17 Å (5 O)", "film's_change": {"furthest_move": "In by 1.57 Å", "move_over_0.5_Å": "5 In, 16 O and 4 Zn", "bonds_broken": "11 In–O and 5 Zn–O", "bonds_made": "11 In–O and 3 Zn–O"}, "atoms_within_3.5_Å_xyz": "O -0.39 0.24 -1.67; In -2.14 -0.33 -0.42; O -1.35 -1.08 1.45; In 1.55 -0.59 -1.59; O 1.93 -1.47 0.25; In 0.64 -1.64 1.82; Zn 0.55 2.02 1.77; O 1.07 2.54 -0.12; Zn 0.12 2.18 -1.89; O 1.01 0.34 2.70; O -2.76 1.76 0.09; O -2.10 -2.42 -0.99", "formation_energy_eV": {"r²SCAN": 1.57, "HSE06": 1.57, "DD-PBE0": 2.18, "HISS": 2.49, "HSE06, relaxed": 1.67}, "notes": ["Here or in a minimum beside it the film itself has relaxed for good, for which 0.82 eV, from the search, was added to every method's energy."]}, {"site": "O 117 (In3)", "its_metals_in_the_perfect_film_(and_how_many_O_each_has)": "In at 2.09 Å (6 O), In at 2.09 Å (5 O), In at 2.17 Å (5 O)", "film's_change": {"furthest_move": "O by 1.19 Å", "move_over_0.5_Å": "10 O, 3 In and 1 Zn", "bonds_broken": "5 In–O and 3 Zn–O", "bonds_made": "7 In–O and 2 Zn–O"}, "atoms_within_3.5_Å_xyz": "O -0.42 0.26 -1.67; In -2.14 -0.46 -0.30; In 1.51 -0.51 -1.58; O -1.30 -1.19 1.59; O 1.92 -1.52 0.20; In 0.72 -1.51 1.82; O 1.06 2.55 -0.18; Zn 0.54 2.13 1.73; O 1.01 0.46 2.66; Zn 0.09 2.18 -1.98; O -2.75 1.67 0.12; O -2.07 -2.28 -1.23; O 0.75 -2.40 -2.42", "formation_energy_eV": {"r²SCAN": 1.58, "HSE06": 1.66, "DD-PBE0": 2.27, "HISS": 2.65, "HSE06, relaxed": 1.75}}, {"site": "O 117 (In3)", "its_metals_in_the_perfect_film_(and_how_many_O_each_has)": "In at 2.09 Å (6 O), In at 2.09 Å (5 O), In at 2.17 Å (5 O)", "film's_change": {"furthest_move": "O by 1.17 Å", "move_over_0.5_Å": "10 O and 2 In", "bonds_broken": "6 In–O and 2 Zn–O", "bonds_made": "7 In–O and 1 Zn–O"}, "atoms_within_3.5_Å_xyz": "O -0.43 0.25 -1.70; In -2.16 -0.44 -0.33; In 1.50 -0.53 -1.59; O -1.31 -1.04 1.54; In 0.66 -1.49 1.78; O 1.89 -1.55 0.18; O 1.06 2.51 -0.18; Zn 0.53 2.10 1.72; O 1.03 0.45 2.65; Zn 0.08 2.17 -1.99; O -2.76 1.68 0.10; O -2.11 -2.26 -1.26", "formation_energy_eV": {"r²SCAN": 1.61, "HSE06": 1.69, "DD-PBE0": 2.3, "HISS": 2.69, "HSE06, relaxed": 1.78}}], "lowest_at_charge_0,_from_210_starts": [{"site": "O 105 (InZn2)", "trapped_electrons": {"of_the_highest_filled_level": "In with 4 O has 20% (and gains 0.66 e), Zn with 3 O has 18% (and gains 0.40 e)", "closest_of_those_metals": "In–Zn at 2.55 Å, against 3.12 in the perfect film"}, "film's_change": {"furthest_move": "Zn by 0.36 Å"}, "atoms_within_3.5_Å_xyz": "Zn -1.35 -0.46 -0.83; In -0.46 -0.94 1.51; Zn 0.77 2.12 0.49; O 0.92 1.12 2.10; O -1.59 1.08 -1.97; O 1.93 -2.26 -0.84; O -0.73 3.27 0.00; O -1.91 -2.09 -1.80; O -3.31 -0.52 -0.09; Zn 3.22 -0.99 -0.35; O 0.76 -2.53 2.17; Zn -2.35 2.42 -0.75", "formation_energy_eV": {"r²SCAN": 2.72, "HSE06": 2.53, "DD-PBE0": 2.53, "HISS": 2.87, "HSE06, relaxed": 2.49}}, {"site": "O 125 (In3)", "trapped_electrons": {"of_the_highest_filled_level": "In with 4 O has 19% (and gains 0.67 e), In with 4 O has 12% (and gains 0.45 e)", "closest_of_those_metals": "In–In at 2.99 Å, against 3.53 in the perfect film"}, "film's_change": {"furthest_move": "In by 0.30 Å"}, "atoms_within_3.5_Å_xyz": "In -0.33 -1.62 0.63; In 0.53 -0.09 -1.79; In -1.18 1.56 1.74; O -1.03 -0.38 2.56; O 1.31 2.01 -1.72; O 2.89 0.78 0.37; O -2.71 1.27 0.35; O 1.05 1.81 2.21; In 1.57 2.71 0.27; O -2.45 -1.91 0.61; O -0.58 3.16 0.36; O 2.45 -0.87 -2.24; O -0.13 -2.01 -2.80", "formation_energy_eV": {"r²SCAN": 2.77, "HSE06": 2.55, "DD-PBE0": 2.56, "HISS": 2.92, "HSE06, relaxed": 2.55}}], "level_(+2/0)_from_the_conduction_edge_eV": {"r²SCAN": 0.58, "HSE06": 0.48, "DD-PBE0": 0.18, "HISS": 0.19, "HSE06, relaxed": 0.41}, "methods_agree_on_its_sign": true, "notes": ["The defect was undone at 49 minima of charge +2, and gains of up to 0.82 eV were added back at 38 of all 514."], "run_times": ["rough r²SCAN relaxations of a search, in our DFT code, 111 runs (161 atoms): 161 to 2,933 s each on 4 vCPUs (AMD EPYC, Intel Xeon).", "relaxations with a learned potential, and not DFT, 2 runs (161 atoms): 40 to 53 s each on one shared H100.", "anneals by molecular dynamics, and relaxations with a learned potential, and not DFT, 2 runs (161 atoms): 272 to 273 s each on one shared H100.", "r²SCAN single points at the search's sites, with the search for lower states, in our DFT code, 7 runs (161 atoms): 16 to 109 s each on one H100.", "r²SCAN relaxation and single point, in our DFT code, 10 runs (161 atoms): 186 to 779 s each on 8 vCPUs (AMD EPYC, Intel Xeon).", "single points in HSE06, DD-PBE0, HISS, with the search for lower states, in our DFT code, 21 runs (161 atoms): 38 to 59 s each on one H100.", "HSE06 relaxation and single point, in our DFT code, 10 runs (161 atoms): 22 to 34 s each on one H100.", "r²SCAN relaxation and single point, in our DFT code (162 atoms): 14 s on one H200.", "single points in HSE06, DD-PBE0, HISS, with the search for lower states, in our DFT code (162 atoms): 38 s on one H200.", "HSE06 relaxation and single point, in our DFT code (162 atoms): 26 s on one H200.", "rough r²SCAN relaxations of a search, in our DFT code (162 atoms): 44 s on 8 vCPUs (AMD EPYC).", "single points in r²SCAN, HSE06, DD-PBE0, HISS, with the search for lower states, in our DFT code (162 atoms): 119 s on one H200.", "single points in HSE06, with the search for lower states, in our DFT code (162 atoms): 34 s on one H200.", "the whole cell's rough r²SCAN force constants, by finite differences, in our DFT code, 18 runs (161 atoms): 118 to 174 s each on one H100.", "r²SCAN saddle search and single point, in our DFT code, 11 runs (161 atoms): 178 to 853 s each on 8 vCPUs (AMD EPYC, Intel Xeon).", "HSE06 saddle search and single point, in our DFT code, 11 runs (161 atoms): 27 to 45 s each on one H100.", "the molecule O₂ in each method, in our DFT code (2 atoms): 44 s on one H200."]}